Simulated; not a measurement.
{"formula": "NbNiZn2", "space_group": "P4/mmm", "property": "orbital make-up of the electronic states", "method": {"name": "r²SCAN, with Löwdin's projections of the states", "program": "our DFT code", "known_error": "In our tests on 61 crystals, our DFT code and VASP agreed within 0.05 eV on a centre and 1 point on a share nine times in ten, but another choice of orbitals often changes a share by 10 to 60% of itself, and typically moves a centre by 0.1 eV, or by 0.3 for an early metal's d and 0.7 for a metal's p."}, "notes": ["Our DFT code projects the states on free atoms' orbitals, made orthogonal by Löwdin's method, and our own script averages over energy, so counts and shares are approximate.", "A shell's centre is the mean energy of the middle 80% of its filled states, over all its element's atoms, and its marks are the means around their 10% and 90% points. Its count includes its share of the bonds, so a formally empty shell has one too.", "In our tests against measurement (in arXiv:1505.05245 and arXiv:2007.11150), r²SCAN put the d states of Zn and Cd 1.6 to 3.2 eV too high.", "Energies are from the Fermi level, and states are counted down to −12 eV, or −17 for Nb 4d and Zn 3d. A shell may have gaps between its marks, so its centre is a mean and needn't be a level. Weight in a distant band can pull a mark far out, and the centre too.", "Densities of states are of both spins, and are converged to about 5%, except beside narrow peaks and in dips. Those at the Fermi level are averaged over about 0.1 eV, so beside a steep edge they take in its tail.", "The rest of the states lies in shells that aren't named, such as most elements' outer s, or in no orbital, as between the atoms. Most metals' empty p shells aren't projected on, so their neighbours' counts and shares take in part of that weight."], "caution": "The crystal's structure or ground state is in some doubt; see the notes after the results.", "structure": {"cell": {"a": 2.857, "c": 6.726}, "sites": [["Nb", "1a", 0, 0, 0], ["Ni", "1b", 0, 0, 0.5], ["Zn", "2h", 0.5, 0.5, 0.2881]], "relaxed_in": "r²SCAN", "starting_structure": "a calculated one from the Alexandria database"}, "values": {"filled_shells": {"Nb 4d": {"electrons_per_atom": 4.7, "centre_eV": -1.98, "lower_mark_eV": -5.2, "upper_mark_eV": -0.4}, "Ni 3d": {"electrons_per_atom": 9.0, "centre_eV": -1.72, "lower_mark_eV": -3.2, "upper_mark_eV": -0.8}, "Zn 3d": {"electrons_per_atom": 9.9, "centre_eV": -7.27, "lower_mark_eV": -7.7, "upper_mark_eV": -6.8}}, "states_at_the_fermi_level_per_eV_per_atom": 0.53, "mean_states_per_eV_per_atom_in_ranges_from_the_fermi_level": {"−1.5 to 0 eV": 1.14, "−0.3 to 0 eV": 0.64, "0 to 0.3 eV": 0.51, "0 to 1.5 eV": 0.39}, "shares_at_the_fermi_level_percent": {"Nb 4d": 46, "Ni 3d": 31, "Zn 3d": 2, "the rest": 21}, "states_at_the_fermi_level_per_eV_per_atom_of_its_element": {"Nb 4d": 0.98, "Ni 3d": 0.66, "Zn 3d": 0.019}}, "ground_state": {"method": "r²SCAN", "program": "our DFT code", "energy_above_hull_meV_per_atom": 95, "magnetic_order": "ferromagnetic"}, "notes_on_the_results": {"notes": ["Within 1.5 eV of the Fermi level the density of states, per eV and atom and averaged over about 0.1 eV, is highest (2.41) at −1.35 eV. It stays above half of that from −2.33 to −1.07 eV, which reaches beyond those 1.5 eV. Within 1.5 eV of the Fermi level it is lowest (0.20) at the upper end of that range.", "The remaining notes are on the crystal's structure and ground state.", "DFT often gives a metal weak moments that the real one lacks, so this one's may not be real."]}, "run_times": {"this_property": ["Our DFT code, r²SCAN single point with density of states, 2 runs (4 atoms, 864 k-points, 5,290-point k-mesh for the density of states, spin-polarised): 1.9 to 2.5 min each on 4 vCPUs (Intel Xeon).", "Our DFT code, r²SCAN single point with density of states (4 atoms, 2,888 k-points, 5,290-point k-mesh for the density of states, spin-polarised): 32 s on 16 vCPUs (Intel Xeon).", "Together these used 26 vCPU-minutes."]}}